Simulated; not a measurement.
{"formula": "Pt2CdZn", "space_group": "P4/mmm", "property": "electric field gradients and quadrupole couplings", "method": {"name": "r²SCAN", "program": "dft", "known_error": "These runs use's own PAW data, which differ from the ground state's."}, "notes": ["The gradients are for atoms at rest. Vzz is the tensor's principal value of largest size. A coupling is the size of eQVzz/h, for the isotope's tabulated quadrupole moment Q (Stone, IAEA, INDC(NDS)-0833, 2021).", "Spin–orbit coupling is left out, which can move the gradients at and beside Pt. In our tests it moved some heavy elements' by next to nothing, and Bi's in Bi₂Se₃ by over half.", "We haven't compared a gradient at Pt with measurement, so the known error doesn't cover it."], "caution": "Some of these results are doubtful; see the notes after them.", "values": {"sites": {"Pt": {"Vzz_1e21_V_per_m2": 14.9, "asymmetry": 0.0, "Vzz_axis": "along c"}, "Cd": {"Vzz_1e21_V_per_m2": -5.88, "asymmetry": 0.0}, "Zn": {"Vzz_1e21_V_per_m2": -1.86, "asymmetry": 0.0, "isotope": "67Zn", "quadrupole_coupling_size_MHz": 5.48, "highest_NQR_line_MHz": 1.64}}}, "structure": {"cell": {"a": 2.924, "c": 7.272}, "sites": [["Pt", "2g", 0, 0, 0.2755], ["Cd", "1c", 0.5, 0.5, 0], ["Zn", "1d", 0.5, 0.5, 0.5]], "relaxed_in": "r²SCAN", "starting_structure": "a measured one from the Crystallography Open Database"}, "ground_state": {"method": "r²SCAN", "program": "dft", "energy_above_hull_meV_per_atom": 0, "magnetic_order": "none"}, "notes_on_the_results": {"notes": ["By Löwdin's projections in the DFT code, Pt's d orbitals hold 9.34 electrons, and dxy + dx²−y² − (dxz + dyz)/2 − dz² is −0.06, with z along the axis of Vzz. These counts move charge from anions to cations, so they compare only between sites with like neighbours, and to about 0.03 electron. A positive imbalance makes Vzz more positive, but uneven p orbitals, which aren't counted, often outweigh it.", "The gradient at Pt is what is left of large parts that cancel.", "At Cd and Zn, a coarser mesh of k-points may change the gradient by up to a quarter, or by 0.04 × 10²¹ V/m² where it is small."]}, "run_times": {"this_property": ["r²SCAN single point with electric field gradients (4 atoms, 15,884 k-points): 3.3 min on 4 vCPUs (Intel Xeon).", "r²SCAN single point with electric field gradients on a coarser k-mesh as a check (4 atoms, 6,272 k-points): 50 s on 4 vCPUs (Intel Xeon).", "r²SCAN single point (4 atoms, 3,380 k-points): 18 s on 4 vCPUs (AMD EPYC).", "Together these used 18 vCPU-minutes."]}}